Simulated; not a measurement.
{"formula": "Pt0.619Ir0.381S2", "space_group": "P-3m1", "property": "random alloy", "of": {"alloy": "Pt1-xIrxS2", "x": 0.381}, "method": {"name": "r²SCAN+rVV10 on a special quasirandom cell of 63 atoms, at 0 K and without the entropy of mixing", "program": "The DFT code, and icet 4.0 for the arrangement", "known_error": "We have no test on such alloys, and in our tests on eight alloys of two metals, the mixing energy missed the measured or fitted one by 17 meV per atom on average, and by 48 in Cu–Au."}, "notes": ["The distances are means over each shared site's 6 nearest atoms.", "The formation energy is relative to fcc Ir, fcc Pt and orthorhombic S₈."], "caution": "Some of these results are doubtful; see the notes after them.", "values": {"mixing_energy_meV_per_atom": -5.7, "interaction_parameter_eV_per_shared_site": -0.073, "formation_energy_eV_per_atom": -0.426, "net_spin_moment_μB_per_atom": 0.0, "density_g_per_cm3": 8.16, "volume_Å3_per_atom": 17.51, "volume_above_vegards_law_percent": -3.2, "mean_nearest_neighbour_distances_Å": {"Pt–S": 2.39, "Ir–S": 2.36}}, "structure": {"cell": {"a": 3.557, "c": 4.793}, "sites": [[{"Pt": 0.619, "Ir": 0.381}, "1a", 0, 0, 0], ["S", "2d", "1/3", "2/3", 0.2508]], "relaxed_in": "r²SCAN+rVV10", "starting_structure": "one between the relaxed PtS2 and IrS2, both begun in the structure of PtS2, which is a measured one from the Crystallography Open Database"}, "ground_state": {"method": "r²SCAN+rVV10", "program": "dft", "energy_above_hull_meV_per_atom": 51}, "notes_on_the_results": {"notes": ["The cell has no gap in r²SCAN+rVV10, so HSE06 wasn't run.", "By a learned potential, PtS2 would distort in this structure and gain 15 meV per atom. Its energy and volume leave that out, while the alloy's cell was free to distort, so the mixing energy may be too low, and the departure from Vegard's law may be the distortion's.", "Among measured and predicted phases the hull is of PtS2 (P-3m1) and IrS2 (Pnma), and lies 57 meV per atom below the end members in this structure, from which the mixing energy is taken.", "The mixing energy takes the end members on the cell's own k-points, and would be −5.8 meV per atom with them on their usual meshes. In our tests on small cells of metals, the k-points left errors of up to 4 meV per atom in the mixing energy.", "Neither end member was found to have moments, and the cell was started with parallel spins on Ir. Another cell, which was started without spin, gave a mixing energy of −5.7 meV per atom, at x = 0.381. No other start was tried, so a lower state may exist.", "The cell ended with next to no moment.", "The structure is the supercell's average, in PtS2's symmetry, and the atoms lie up to 0.05 Å from its sites. A learned potential took the relaxation's first steps, and DFT finished it."]}, "run_times": {"this_property": ["r²SCAN+rVV10 single point, 3 runs (3 atoms): from 4 s (240 k-points) to 6 s (240 k-points, spin-polarised) on 4 vCPUs (AMD EPYC), summing to 15 s.", "r²SCAN+rVV10 relaxation, 3 runs (3 atoms): from 4 s (240 k-points, 7 steps) to 11 s (864 k-points, 6 steps) on 4 vCPUs (AMD EPYC), summing to 21 s.", "r²SCAN+rVV10 single point with band energies, 3 runs (3 atoms, 450 k-points): from 3 s (bands at 31 k-points) to 6 s (bands at 232 k-points) on 4 vCPUs (AMD EPYC), summing to 14 s.", "r²SCAN+rVV10+SOC single point with band energies (3 atoms, 240 k-points, bands at 12 k-points): 5 s on 4 vCPUs (AMD EPYC).", "The learned potential PET-MAD, first guess at the structure, which DFT may not use (3 atoms): 15 s on 4 vCPUs (AMD EPYC).", "r²SCAN+rVV10 single point, 7 runs: from 5 s (3 atoms, 800 k-points, light settings) to 10 s (6 atoms, 400 k-points, spin-polarised, light settings) on 4 vCPUs (AMD EPYC), summing to 46 s.", "r²SCAN+rVV10 single point, 6 runs: from 5 s (6 atoms, 400 k-points, spin-polarised, light settings) to 3.5 min (63 atoms, 100 k-points) on 16 vCPUs (AMD EPYC), summing to 6.9 min.", "r²SCAN+rVV10 relaxation (3 atoms, 864 k-points, 7 steps): 10 s on 4 vCPUs (AMD EPYC).", "r²SCAN+rVV10 relaxation, 4 runs: from 9 s (3 atoms, 4,500 k-points, 5 steps) to 7.0 min (63 atoms, 48 k-points, spin-polarised, 6 steps) on 16 vCPUs (AMD EPYC), summing to 16 min.", "r²SCAN+rVV10 single point with band energies (3 atoms, 972 k-points, bands at 439 k-points): 9 s on 4 vCPUs (AMD EPYC).", "The learned potential PET-OMat, relaxations of the shaken end members, with the choice of their supercell (63 atoms): 3.2 min on 4 vCPUs (AMD EPYC).", "icet and the learned potential PET-OMat, search for a special quasirandom structure, and its relaxation to start DFT from (63 atoms): 62 s on 4 vCPUs (AMD EPYC).", "Together these used 6.6 vCPU-hours.", "Of these, the runs added for a random alloy's supercell (methods run: r²SCAN+rVV10, a learned potential) used 6.6 vCPU-hours.", "A calculation may also rest on runs that weren't added for it.", "Its runs, timed or not, include those on its pure end members."]}}